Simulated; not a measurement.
{"material": "amorphous Al₄₅La₃₂Hf₂₃ oxide", "family": "amorphous high-κ oxides", "design": {"base": "Al", "second": "La", "second_percent": 32, "third": "Hf", "third_percent": 23, "fourth": null, "fourth_percent": 0, "nitrogen": 0}, "nominal_atomic_percent": {"Al": 17.21, "Hf": 8.8, "La": 12.24, "O": 61.76}, "method": "One cell of this glass, which learned potentials quenched from the melt and DFT then relaxed. One cell's values scatter about the glass's. Springs kept the hot anions from pairing. So fast a quench leaves more disorder than a real glass has, and the composition may really crystallise or unmix. VASP then calculated the cells in r²SCAN+rVV10 at one k-point, without spin. A cell counts as relaxed if no force is over 0.15 eV/Å. A learned potential proposes how the ions follow a strain or a field, and directions in which it slides are pinned. That can leave one cell's modulus a fifth too high. The moduli are Voigt's averages, an upper bound. Neighbours are counted within 1.32 times the cation's usual distance to its three nearest anions, and their means are over the cations. The mean bond length averages each kind of bond's median. The formation energy is from the elements' crystals and molecules, whose runs had their own cutoff and k-meshes, with no correction. The electrons' responses are plain r²SCAN's. The spectrum is of independent electrons on a finer mesh, with the empty bands raised by HSE06's shift. Tauc's line is fitted where α is 30,000 to 200,000 per cm, and no gap is given where it ends well below the cells' lowest transitions. The index is at 633 nm, from ε∞ in a finite field, with that spectrum's dispersion.", "check_against_measurements": {"summary": "Against measurements on dense films and bulk glasses of oxides and oxynitrides, this method's mean error, and its root-mean-square error in a change, were: density 1% low and 5% (45 cases); Young's modulus 18% low and 21% (29 cases); index 1% high and 3% (34 cases); dielectric constant κ 3% low and 37% (76 cases); Tauc gap 13% low and 23% (31 cases, and 1 with no value). Over amorphous materials of all sorts, they were 1% high and 2% for 50 bond lengths, and 1% high and 13% for 53 coordination numbers. No formation energy or thermal conductivity was compared.", "properties": {"density": {"bar": "met", "least_change_taken_as_resolved": "12%"}, "Young's modulus": {"bar": "missed, with an error in a change of 21% (23% among films), against a bar of 11% and 64% for predicting no change", "least_change_taken_as_resolved": "26%"}, "refractive index": {"bar": "missed, with an error in a change of 4.1% among films, against a bar of 3.5% and 19% for predicting no change", "least_change_taken_as_resolved": "7%"}, "dielectric constant κ": {"bar": "missed, with an error in a change of 37% (45% among films), against a bar of 15% and 90% for predicting no change", "least_change_taken_as_resolved": "57%"}, "Tauc gap": {"bar": "missed, with an error in a change of 23%, against a bar of 9% and 39% for predicting no change", "least_change_taken_as_resolved": "26%"}, "mean bond length": {"bar": "missed, with an error in a change of 2.7% among films, against a bar of 2% and 22% for predicting no change", "least_change_taken_as_resolved": "4%"}, "mean coordination number": {"bar": "missed, with an error in a change of 13% (15% among films), against a bar of 10% and 69% for predicting no change", "least_change_taken_as_resolved": "17%"}}}, "atoms_in_the_cell": {"Al": 18, "Hf": 9, "La": 12, "O": 63}, "density_g_per_cm3": 5.726, "youngs_modulus_gpa": 107.606, "mean_coordination": 5.564, "mean_bond_length_angstrom": 2.135, "formation_energy_ev_per_atom": -3.517, "bulk_modulus_gpa": 92.267, "shear_modulus_gpa": 41.208, "failures": [], "structure_from_the_learned_potential": {"cubic_cell_side_angstrom": 11.125, "positions_angstrom": {"Al": [[6.88, 7.014, 2.621], [4.0, 1.152, 9.224], [10.053, 7.081, 1.943], [5.983, 6.288, 7.37], [1.18, 4.633, 2.718], [0.36, 8.813, 4.342], [5.63, 4.041, 1.217], [9.02, 1.49, 8.205], [9.41, 10.14, 6.187], [2.131, 3.883, 8.724], [0.036, 2.291, 9.99], [7.792, 7.913, 5.492], [11.054, 3.774, 7.14], [8.831, 6.55, 10.459], [10.355, 7.316, 7.37], [0.217, 1.979, 1.304], [6.435, 8.652, 0.413], [7.529, 7.973, 8.678]], "Hf": [[5.372, 1.834, 3.532], [4.417, 6.296, 9.709], [3.706, 6.8, 2.005], [3.122, 1.633, 1.196], [3.683, 9.45, 10.762], [6.669, 0.893, 0.108], [8.879, 2.451, 5.334], [10.323, 5.698, 4.672], [0.953, 9.726, 1.307]], "La": [[0.733, 1.017, 4.233], [3.448, 2.107, 6.323], [3.599, 9.778, 4.394], [1.181, 6.906, 10.269], [9.608, 9.913, 9.955], [1.913, 9.542, 7.619], [6.256, 4.663, 4.69], [6.053, 10.549, 6.95], [7.046, 3.78, 9.175], [2.415, 6.242, 6.066], [8.705, 3.955, 1.682], [8.568, 10.58, 2.745]], "O": [[8.885, 0.646, 6.651], [9.15, 7.105, 8.74], [7.694, 9.688, 8.524], [6.639, 3.568, 2.703], [3.376, 0.979, 3.078], [0.033, 0.356, 1.826], [7.795, 8.021, 10.62], [0.893, 7.274, 8.033], [2.362, 5.432, 1.734], [10.202, 8.92, 1.618], [2.696, 5.203, 9.674], [5.179, 4.794, 10.771], [9.208, 3.12, 7.53], [7.912, 9.639, 5.311], [10.309, 6.751, 0.2], [9.378, 7.269, 5.818], [10.655, 5.235, 2.431], [6.444, 0.726, 2.146], [0.368, 3.646, 8.947], [4.395, 3.307, 4.676], [3.658, 7.329, 3.841], [2.122, 0.198, 5.889], [5.1, 1.332, 7.878], [5.654, 10.079, 10.883], [4.288, 6.074, 7.594], [1.155, 5.127, 4.406], [6.738, 8.679, 2.118], [10.753, 5.471, 6.661], [1.427, 8.286, 5.594], [10.298, 9.237, 7.417], [4.339, 3.032, 1.845], [6.946, 2.301, 4.983], [1.459, 9.674, 3.279], [4.098, 9.297, 6.548], [1.153, 2.86, 2.484], [10.435, 10.179, 4.744], [6.354, 6.637, 9.068], [8.311, 10.919, 0.477], [10.444, 0.967, 9.107], [4.904, 7.659, 0.254], [2.742, 10.748, 0.864], [11.001, 2.654, 5.735], [6.933, 6.978, 4.349], [1.423, 1.969, 11.108], [5.57, 5.85, 2.168], [1.91, 4.076, 6.995], [6.827, 7.758, 6.947], [2.461, 8.174, 1.025], [4.569, 1.377, 10.863], [3.214, 7.975, 9.452], [5.075, 0.417, 4.986], [8.324, 4.935, 10.611], [2.852, 2.339, 8.756], [8.393, 6.426, 2.03], [0.751, 9.367, 10.401], [9.444, 1.554, 3.654], [8.854, 4.357, 4.511], [10.665, 7.442, 3.607], [3.367, 10.651, 9.18], [7.656, 1.44, 9.317], [6.698, 4.792, 6.978], [10.126, 2.651, 0.286], [6.827, 2.888, 0.319]]}}, "structure_relaxed_by_dft": {"cubic_cell_side_angstrom": 11.14, "positions_angstrom": {"Al": [[6.883, 7.02, 2.63], [4.001, 1.165, 9.259], [10.064, 7.09, 1.949], [5.98, 6.298, 7.379], [1.193, 4.637, 2.722], [0.361, 8.826, 4.346], [5.625, 4.048, 1.213], [9.026, 1.492, 8.208], [9.42, 10.154, 6.187], [2.125, 3.893, 8.739], [0.035, 2.289, 10.0], [7.798, 7.915, 5.499], [11.066, 3.775, 7.139], [8.843, 6.559, 10.46], [10.364, 7.317, 7.372], [0.225, 1.987, 1.304], [6.446, 8.668, 0.407], [7.535, 7.98, 8.687]], "Hf": [[5.377, 1.843, 3.53], [4.416, 6.308, 9.715], [3.71, 6.808, 2.001], [3.114, 1.642, 1.214], [3.686, 9.462, 10.779], [6.668, 0.891, 0.109], [8.904, 2.445, 5.329], [10.334, 5.707, 4.668], [0.967, 9.745, 1.31]], "La": [[0.731, 1.006, 4.233], [3.466, 2.105, 6.344], [3.59, 9.799, 4.432], [1.174, 6.922, 10.285], [9.615, 9.926, 9.968], [1.9, 9.562, 7.659], [6.31, 4.65, 4.703], [6.061, 10.58, 6.978], [7.046, 3.778, 9.195], [2.399, 6.251, 6.084], [8.714, 3.964, 1.676], [8.59, 10.6, 2.735]], "O": [[8.9, 0.644, 6.656], [9.16, 7.112, 8.743], [7.697, 9.7, 8.537], [6.643, 3.563, 2.703], [3.385, 0.976, 3.094], [0.05, 0.356, 1.812], [7.801, 8.025, 10.621], [0.885, 7.283, 8.049], [2.369, 5.438, 1.722], [10.231, 8.928, 1.614], [2.688, 5.218, 9.688], [5.181, 4.803, 10.78], [9.226, 3.117, 7.518], [7.922, 9.644, 5.315], [10.314, 6.757, 0.205], [9.392, 7.274, 5.815], [10.677, 5.237, 2.443], [6.465, 0.734, 2.149], [0.36, 3.646, 8.95], [4.421, 3.322, 4.693], [3.666, 7.357, 3.83], [2.114, 0.203, 5.909], [5.114, 1.349, 7.921], [5.66, 10.099, 10.901], [4.283, 6.074, 7.599], [1.167, 5.145, 4.409], [6.76, 8.686, 2.114], [10.778, 5.48, 6.658], [1.424, 8.308, 5.608], [10.302, 9.242, 7.417], [4.348, 3.029, 1.859], [6.973, 2.292, 4.968], [1.459, 9.688, 3.284], [4.096, 9.319, 6.588], [1.187, 2.859, 2.474], [10.444, 10.192, 4.741], [6.35, 6.647, 9.078], [8.317, 10.923, 0.467], [10.45, 0.967, 9.114], [4.911, 7.675, 0.259], [2.76, 10.762, 0.878], [11.028, 2.658, 5.727], [6.915, 6.988, 4.364], [1.427, 1.963, 11.111], [5.58, 5.851, 2.163], [1.91, 4.078, 7.005], [6.85, 7.757, 6.963], [2.462, 8.185, 1.025], [4.578, 1.386, 10.893], [3.219, 7.987, 9.467], [5.081, 0.432, 5.016], [8.339, 4.942, 10.619], [2.864, 2.356, 8.773], [8.41, 6.428, 2.068], [0.763, 9.393, 10.405], [9.468, 1.561, 3.635], [8.867, 4.356, 4.523], [10.685, 7.456, 3.608], [3.372, 10.675, 9.208], [7.665, 1.439, 9.333], [6.682, 4.788, 6.997], [10.143, 2.656, 0.289], [6.824, 2.892, 0.318]]}}, "run_times": ["melt and quench on the learned potential PET-MAD-S 1.6 (with VASP's single points, to correct its pressure), 6 runs (102 atoms): 7,310 to 8,682 s each on 4 vCPUs (AMD EPYC).", "r²SCAN+rVV10 relaxation in VASP, 6 runs (102 atoms): 322 to 1,384 s each on 16 vCPUs (AMD EPYC, Intel Xeon).", "r²SCAN response to a field in VASP, 4 runs (102 atoms): 1,237 to 2,569 s each on 16 vCPUs (AMD EPYC, Intel Xeon).", "r²SCAN+rVV10 force constants in VASP, 4 runs (102 atoms): 1,139 to 2,173 s each on 16 vCPUs (AMD EPYC).", "r²SCAN+rVV10 elastic constants in VASP, 6 runs (102 atoms): 1,082 to 4,546 s each on 16 vCPUs (AMD EPYC).", "HSE06 levels in VASP, 4 runs (102 atoms): 302 to 428 s each on 16 vCPUs (AMD EPYC, Intel Xeon).", "r²SCAN optical spectrum in VASP, 4 runs (102 atoms): 592 to 1,239 s each on 16 vCPUs (AMD EPYC)."]}